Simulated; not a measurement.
{"formula": "AgGa2VO6", "space_group": "C2/c", "property": "effective masses", "method": {"name": "r²SCAN without spin–orbit coupling or phonons, as the bare bands' conductivity masses, averaged over each edge's carriers at 300 K", "program": "The DFT code and BoltzTraP2 26.3.1", "known_error": "We have no test on bands as narrow as its holes', whose masses depend strongly on the functional, and whose real carriers often hop as small polarons, while in our tests the electrons' masses of 12 semiconductors were 8% off HSE06's."}, "notes": ["A carrier's mass is the harmonic mean over directions.", "The distance to the next band is the least at one k-point, among the states within 0.1 eV of the edge.", "Coordinates of k are in the reciprocal axes of the conventional cell.", "The remaining notes are on the crystal's structure and ground state.", "r²SCAN puts Cu's and Ag's filled d levels too high, so such a compound's gap is typically 0.8 to 1.5 eV too narrow, and can close."], "values": {"electron_mass_mₑ": 2.9, "electron_masses_by_direction_mₑ": {"along b": 1.7, "at 4° from c": 2.8, "at 4° from the normal to the bc plane": 12}, "electron_density_of_states_mass_mₑ": 3.4, "effective_density_of_conduction_states_at_300_K_per_cm3": 1.6e+20, "conduction_bottom_at": "zone-boundary point k = (0, 1, 0)", "distance_to_the_next_conduction_band_eV": 0.05, "hole_mass_mₑ": 11, "hole_masses_by_direction_mₑ": {"at 14° from the normal to the ab plane": 6.5, "at 14° from a": 13, "along b": 32}, "hole_density_of_states_mass_mₑ": 14, "effective_density_of_valence_states_at_300_K_per_cm3": 1.4e+21, "valence_top_at": "zone-boundary point k = (0, 1, 0)", "distance_to_the_next_valence_band_eV": 0.0}, "structure": {"cell": {"a": 9.098, "b": 11.604, "c": 5.707, "beta": 115.38}, "sites": [["Ag", "4e", 0, 0.0909, 0.25], ["Ga", "8f", 0.1312, 0.4245, 0.1664], ["V", "4e", 0, 0.8058, 0.25], ["O", "8f", 0.0954, 0.2755, 0.018], ["O", "8f", 0.1213, 0.4427, 0.4814], ["O", "8f", 0.1342, 0.1032, 0.6952]], "relaxed_in": "r²SCAN", "starting_structure": "a calculated one from the Alexandria database"}, "ground_state": {"method": "r²SCAN", "program": "dft", "energy_above_hull_meV_per_atom": 74, "magnetic_order": "none"}, "run_times": {"this_property": ["r²SCAN single point with band energies, 5 runs (20 atoms, 36 k-points): from 9 s (bands at 63 k-points) to 24 s (bands at 320 k-points) on 16 vCPUs (AMD EPYC), summing to 90 s.", "BoltzTraP2, band interpolation and Boltzmann transport (20 atoms, 6 bands, 572 irreducible k-points): 5 s on 4 vCPUs (AMD EPYC).", "Together these used 24 vCPU-minutes."]}}